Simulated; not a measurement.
{"formula": "CuAl0.233Sc0.767O2", "space_group": "R-3m", "property": "random alloy", "of": {"alloy": "CuAl1-xScxO2", "x": 0.767}, "method": {"name": "r²SCAN on a special quasirandom cell of 120 atoms, at 0 K and without the entropy of mixing; the gap is HSE06's without spin–orbit coupling, self-consistent on one k-point, plus what a dense mesh adds in the end members, and with degenerate band edges averaged", "program": "The DFT code, and icet 4.0 for the arrangement", "known_error": "In our tests on 80 compounds of Cu or Ag, HSE06 missed the measured gap by 0.35 eV on average, and was usually too narrow; in 15 alloys, mostly of tetrahedral semiconductors, its bowing was 0.2 eV off on average."}, "notes": ["A point with no name holds a band edge of an end member, and in the alloy may lie on a valley's slope.", "The distances are means over each shared site's 6 nearest atoms.", "Our list of phases has no other structure of this formula, so none was compared.", "r²SCAN binds monovalent Cu in oxides too weakly against divalent Cu and the metal, by about 0.1 eV for each Cu atom in our test against measurement. So it makes Cu₂O unstable against CuO and Cu, though the real one is stable.", "Coordinates of k are in the reciprocal axes of the conventional cell."], "structure": {"cell": {"a": 3.132, "c": 16.987}, "sites": [["Cu", "3a", 0, 0, 0], [{"Al": 0.233, "Sc": 0.767}, "3b", 0, 0, 0.5], ["O", "6c", 0, 0, 0.1075]], "relaxed_in": "r²SCAN", "starting_structure": "one between the relaxed CuAlO2 and CuScO2, both begun in the structure of CuAlO2, which is a calculated one from the Materials Project"}, "values": {"band_gap_eV": 3.54, "band_gap_with_spin_orbit_eV": 3.53, "gap_type": "indirect", "valence_top_at": "near k = (0.32, 0.33, 0.34)", "conduction_bottom_at": "zone-boundary point k = (0.5, 0, 0.5)", "least_direct_gap_eV": 3.64, "gaps_to_the_conduction_edge_at_other_points_eV": {"near k = (0.46, 0, 1.02)": 3.6, "Γ": 3.82, "near k = (0.42, 0.13, 0.89)": 3.84}, "bowing_at_this_x_eV": 0.79, "end_members_gaps_in_this_structure_eV": {"CuAlO2": 3.5, "CuScO2": 3.6}, "mixing_energy_meV_per_atom": 28.4, "interaction_parameter_eV_per_shared_site": 0.635, "formation_energy_eV_per_atom": -2.492, "density_g_per_cm3": 4.7, "volume_Å3_per_atom": 12.03, "volume_above_vegards_law_percent": 0.1, "mean_nearest_neighbour_distances_Å": {"Al–O": 1.94, "Sc–O": 2.11}}, "ground_state": {"method": "r²SCAN", "program": "dft", "energy_above_hull_meV_per_atom": 38}, "notes_on_the_results": {"notes": ["The bowing is of the gap from near k = (0.32, 0.33, 0.34) to zone-boundary point k = (0.5, 0, 0.5), which is 3.94 eV in CuAlO2 and 3.60 in CuScO2.", "Among measured and predicted phases the hull is of Sc2O3 (Ia-3), CuAlO2 (P6_3/mmc), CuO (C2/c) and Cu, and lies 10 meV per atom below the end members in this structure, from which the mixing energy is taken.", "The structure is the supercell's average, in CuAlO2's symmetry, and the atoms lie up to 0.27 Å from its sites. A learned potential took the relaxation's first steps, and DFT finished it.", "The formation energy is relative to fcc Cu, fcc Al, hcp Sc (ferromagnetic in r²SCAN, unlike the real metal; the moments lower it by about 40 meV per atom) and O₂ molecules."]}, "run_times": {"this_property": ["r²SCAN single point, 7 runs (4 atoms): from 5 s (1,323 k-points) to 7 s (864 k-points) on 4 vCPUs, summing to 43 s.", "r²SCAN relaxation, 4 runs (4 atoms): from 5 s (256 k-points, 6 steps) to 6 s (100 k-points, 6 steps) on 4 vCPUs, summing to 22 s.", "r²SCAN relaxation (120 atoms, 2×2×2 k-mesh, 4 steps): 1.7 min on 16 vCPUs (AMD EPYC).", "r²SCAN single point with band energies, 7 runs (4 atoms): from 4 s (196 k-points, bands at 12 k-points) to 5 s (30 k-points, bands at 8 k-points) on 4 vCPUs, summing to 33 s.", "r²SCAN single point with band energies (120 atoms, 1 k-point, bands at 28 k-points): 2.9 min on 16 vCPUs (AMD EPYC).", "The learned potential PET-MAD, first guess at the structure, which DFT may not use (4 atoms): 17 s on 4 vCPUs (Intel Xeon).", "The learned potential PET-MAD, relaxations of the shaken end members, with the choice of their supercell (120 atoms): 64 s on 4 vCPUs (AMD EPYC).", "HSE06 single point with band energies, 4 runs (4 atoms, bands at 8 k-points): from 7 s (30 k-points) to 11 s (256 k-points) on 16 vCPUs (AMD EPYC), summing to 35 s.", "icet and the learned potential PET-MAD, search for a special quasirandom structure, and its relaxation to start DFT from (120 atoms): 70 s on 4 vCPUs (AMD EPYC).", "r²SCAN+SOC single point with band energies, 2 runs (4 atoms, 30 k-points, bands at 8 k-points): 6 to 7 s each on 4 vCPUs (AMD EPYC).", "HSE06 single point with unfolded bands (120 atoms, 1 k-point, bands at 7 k-points): 73 min on 16 vCPUs (AMD EPYC).", "Together these used 21 vCPU-hours.", "Its runs, timed or not, include those on its pure end members."]}}